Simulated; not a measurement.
{"formula": "LiSH", "space_group": "Ama2", "property": "Bader charges", "method": {"name": "r²SCAN, with Bader's analysis of the density", "program": "our DFT code", "known_error": "In our tests on over 100 crystals, our DFT code's and VASP's mean charges of an element differed by 0.01 e in the median, and by about 0.3 e at most, in perchlorates, where our DFT code's match a calculation with all the electrons."}, "notes": ["A Bader charge is not an oxidation state: in a salt it's usually smaller, and in an alloy it also counts how the atoms share the space.", "Our own script averages the atoms' charges, and gives any maximum of the density on a bond between two like atoms of a non-metal or metalloid to those atoms.", "The remaining notes are on the crystal's structure and ground state.", "The gap in r²SCAN is typically 20 to 30% too narrow, by our tests."], "values": {"mean_charges_e": {"Li": 0.89, "H": -0.04, "S": -0.85}, "mean_basin_volumes_Å3": {"Li": 3.8, "H": 7.1, "S": 36.3}}, "structure": {"cell": {"a": 6.114, "b": 5.604, "c": 5.508}, "sites": [["Li", "4a", 0, 0, 0], ["H", "4b", 0.25, 0.0712, 0.4415], ["S", "4b", 0.25, 0.2368, 0.265]], "relaxed_in": "r²SCAN", "starting_structure": "a calculated one from the Alexandria database"}, "ground_state": {"method": "r²SCAN", "program": "our DFT code", "energy_above_hull_meV_per_atom": 0, "magnetic_order": "none"}, "run_times": {"this_property": ["Our DFT code, r²SCAN single point with Bader charges (6 atoms, 392 k-points): 5 s on 4 vCPUs (Intel Xeon)."]}}